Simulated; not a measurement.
{"material": "amorphous Si₄O₅N₂", "defect": "Nb in place of Si", "method": "These results are calculated by density functional theory, in the hybrid HSE06 unless a key names another functional. The film is modelled by 6 periodic cells, with no surface, which were chosen from 32 for a low energy, a wide gap and few dangling bonds. First learned NEP potentials quenched them from the melt at about 4 K/ps and a chosen density, with springs against gas molecules, and the learned PET-MAD-S 1.6 annealed those. r²SCAN then aged each by keeping whichever of over 100 local disturbances lowered it, and r²SCAN+rVV10 relaxed it to zero stress. Plain r²SCAN then relaxed its atoms once more. Each site is a random Si atom of a cell. The film only relaxes about the defect, and isn't melted or annealed with it, so an impurity that was there during growth may be bonded otherwise. Our plane-wave PAW DFT code relaxed each charge at fixed volume and spin, first in r²SCAN (500 eV) from distorted starts and from the neighbouring charges' structures, and then in HSE06 (450 eV) from the best of those, at the k-point (¼, ¼, ¼), with Γ too for the band edges. Spin–orbit coupling and zero-point motion are left out. Charged cells have Kumagai and Oba's correction, and vertical levels that of Gake et al., both in our own code, with the film's dielectric constants from perturbation theory in r²SCAN, at Γ in one to three of its cells.", "known_error": "In our tests, mostly on vacancies, H and main-group guests in oxides and nitrides, a site's thermodynamic level in HSE06 moved by 0.05 eV in VASP at the same structures (root mean square), by 0.2 in a cell four times as large, and by 0.2 with 60% more starts, which moved a mean of six sites by 0.1. Most hardly moved, and a few by 1 eV or more. Those starts moved HSE06's vertical levels by 0.4 eV, and formation energies in both HSE06 and r²SCAN by 0.2, apart from two sites in Si₃N₄. Where we compared them, HSE06's gaps of such cells lay from about 1.5 eV under measured ones (SiO₂ and AlN) to about 1 over (Nb₂O₅), so whether a level near an edge is in a real film's gap isn't settled.", "check_against_measurements": "We found no measured level of an identified defect in an amorphous nitride. In HSE06, eleven vertical levels in amorphous oxides were 0.9 eV from measured absorption, photoemission and detrapping energies (root mean square), which misses our bar of 0.6, though an absorption also has the attraction that these leave out. The error in a change was 1.2 eV, against 2.1 for predicting none. HSE06's thermodynamic levels in two silicate glasses failed against redox potentials in melts: under 80% of pairs were in order, and changes were worse than predicting none. A melt compensates each charge and these cells don't, and the errors follow the defect's charge, by about 1 eV for each unit.", "warnings": ["Some of these results are doubtful; see the notes after them."], "definitions": "A level is the Fermi level at which two relaxed charges are equal in energy, whatever barrier lies between them. A vertical level keeps the atoms of its first charge, and has no attraction between electron and hole. Each method's edges are its own highest filled and lowest empty levels of the same cell with nothing added. They can be tail states, and they and the film's own traps can lie on the miscoordinated atoms that a fast quench leaves. U is the level at which a charge gains an electron less that at which it loses one. It is given only at sites where every carrier is on or beside the defect, and the spin on the Nb changes in both steps with no bond between anions made or broken, so its mean needn't be the difference of the mean levels. A carrier counts as spread if under about half of it lies in a sphere of 15 atoms' volume. So small a cell can't hold a shallow, hydrogen-like state. A state with no unpaired electron is spin-restricted. Each method has its own state of each charge, which is the lowest that it found, except that one with a spread carrier has to be 0.7 eV lower to count, and one with a carrier trapped elsewhere 0.5 eV. Charges that weren't tried can be lower, as the film itself can trap further carriers. A bond is any contact within 0.45 Å of the covalent radii's sum that no third atom bridges at over 80°. Formation energies have the Fermi level at the method's own valence edge, and exchange atoms with bcc Nb and Si. They leave out what the glass itself gained, where undoing the defect shows a gain. If the Nb held all the change, its formal valence would be the charge plus 4. An atom's spin or share is that in its Voronoi cell.", "charges_tried": ["+1", "0", "−1"], "site": "5 of 6", "place_angstrom": [6.46, 8.71, 1.93], "bonds_of_the_Si_that_was_there_in_r2scan": "O at 1.62, O at 1.65, N at 1.74, N at 1.74 Å", "the_host_cells_atoms_by_number_of_bonds_in_r2scan": {"N": {"2": 1, "3": 19}, "O": {"2": 49, "3": 1}, "Si": {"4": 40}}, "structure_before_relaxing_made_from_the_r2scan_host": {"lattice_angstrom": [[11.436, -0.091, 0.064], [-0.092, 11.406, 0.148], [0.065, 0.148, 11.152]], "positions_angstrom": {"N1": [10.45, 8.49, 7.92], "N2": [9.74, 11.21, 1.17], "N3": [2.96, 6.52, 1.05], "N4": [5.6, 7.33, 1.32], "N5": [2.16, 5.39, 9.82], "N6": [3.51, 3.82, 0.92], "N7": [4.33, 5.38, 3.16], "N8": [11.22, 1.05, 9.98], "N9": [2.45, 9.31, 1.1], "N10": [0.33, 5.61, 5.06], "N11": [7.03, 7.51, 9.93], "N12": [4.31, 1.19, 1.29], "N13": [8.2, 6.93, 7.5], "N14": [7.2, 0.73, 1.1], "N15": [5.28, 9.98, 1.99], "N16": [6.26, 11.31, 6.02], "N17": [2.19, 2.65, 9.19], "N18": [9.1, 6.66, 4.91], "N19": [1.09, 6.95, 7.54], "N20": [9.8, 6.37, 9.81], "O21": [4.19, 5.6, 5.84], "O22": [6.23, 3.07, 0.58], "O23": [2.22, 8.06, 9.94], "O24": [4.86, 5.73, 10.52], "O25": [0.94, 4.33, 7.57], "O26": [7.29, 8.11, 3.23], "O27": [6.69, 2.39, 7.07], "O28": [11.41, 8.08, 5.4], "O29": [8.11, 5.45, 2.86], "O30": [5.93, 6.0, 7.82], "O31": [3.61, 6.83, 8.09], "O32": [10.62, 11.05, 7.28], "O33": [7.74, 1.95, 4.75], "O34": [1.38, 9.65, 6.94], "O35": [5.77, 0.77, 3.4], "O36": [5.89, 3.79, 4.95], "O37": [8.21, 4.31, 6.11], "O38": [3.22, 10.98, 3.24], "O39": [0.96, 0.05, 1.4], "O40": [11.27, 3.72, 9.96], "O41": [10.38, 4.05, 3.48], "O42": [2.35, 0.18, 10.29], "O43": [8.47, 3.08, 1.95], "O44": [10.83, 7.11, 2.96], "O45": [11.01, 2.24, 1.1], "O46": [3.73, 8.16, 3.11], "O47": [1.71, 4.38, 3.02], "O48": [0.44, 7.33, 0.61], "O49": [10.23, 5.76, 7.17], "O50": [0.22, 10.03, 10.8], "O51": [4.71, 2.51, 9.94], "O52": [1.6, 0.58, 7.84], "O53": [6.08, 8.7, 7.55], "O54": [3.87, 2.71, 3.37], "O55": [4.31, 1.54, 7.54], "O56": [10.2, 5.16, 1.26], "O57": [7.99, 11.05, 3.52], "O58": [0.58, 2.87, 4.9], "O59": [8.27, 10.01, 7.29], "O60": [7.67, 9.54, 1.24], "O61": [1.11, 0.33, 5.26], "O62": [4.05, 4.14, 7.96], "O63": [9.16, 7.47, 0.86], "O64": [9.38, 10.39, 9.61], "O65": [6.46, 6.28, 4.73], "O66": [7.49, 5.68, 11.44], "O67": [6.15, 11.28, 8.44], "O68": [10.83, 0.9, 3.4], "O69": [8.9, 2.52, 10.7], "O70": [1.83, 1.58, 3.05], "Si71": [0.71, 1.43, 4.19], "Si72": [5.82, 1.01, 7.18], "Si73": [3.29, 4.06, 2.65], "Si74": [7.16, 3.13, 5.7], "Si75": [1.98, 7.77, 0.42], "Si76": [6.14, 6.56, 11.08], "Si77": [10.53, 6.76, 1.38], "Si78": [0.43, 4.24, 4.03], "Si79": [8.2, 10.95, 1.85], "Si80": [5.21, 5.24, 4.64], "Si81": [10.77, 6.86, 4.54], "Si82": [9.67, 10.0, 8.05], "Si83": [0.43, 5.59, 6.76], "Si84": [7.76, 6.69, 3.84], "Si85": [3.83, 2.69, 8.61], "Si86": [10.4, 10.98, 10.72], "Si87": [9.7, 7.01, 8.34], "Si88": [2.21, 6.85, 8.86], "Si89": [10.54, 2.49, 10.7], "Si90": [0.77, 11.15, 6.87], "Si91": [4.67, 2.62, 0.38], "Si92": [5.69, 0.29, 1.81], "Si93": [3.62, 9.64, 2.38], "Si94": [8.71, 5.83, 6.33], "Si95": [0.4, 8.38, 6.9], "Si96": [3.38, 1.22, 2.77], "Si97": [1.27, 4.06, 9.17], "Si98": [7.68, 2.35, 0.74], "Si99": [6.68, 10.19, 7.3], "Si100": [4.44, 5.62, 7.44], "Si101": [7.05, 0.5, 4.37], "Si102": [8.53, 6.79, 10.74], "Si103": [6.75, 7.35, 8.24], "Si104": [4.18, 6.84, 2.22], "Si105": [1.48, 10.52, 0.4], "Si106": [1.43, 1.13, 9.33], "Si107": [9.27, 4.42, 2.36], "Si108": [3.35, 5.38, 11.11], "Si109": [11.04, 0.76, 1.8], "Nb110": [6.46, 8.71, 1.93]}}, "gap_in_hse06_ev": 5.08, "gap_in_r2scan_ev": 4.14, "levels": [{"charges": "+1/0", "above_valence_edge_in_hse06_ev": 1.97, "below_conduction_edge_in_hse06_ev": 3.12, "above_valence_edge_in_r2scan_ev": 1.42}, {"charges": "0/−1", "above_valence_edge_in_hse06_ev": 3.77, "below_conduction_edge_in_hse06_ev": 1.31, "above_valence_edge_in_r2scan_ev": 3.02}], "vertical_levels": [{"from_charge": "+1", "to_charge": "0", "above_valence_edge_in_hse06_ev": 2.91, "below_conduction_edge_in_hse06_ev": 2.18}, {"from_charge": "0", "to_charge": "+1", "above_valence_edge_in_hse06_ev": 1.04, "below_conduction_edge_in_hse06_ev": 4.05}, {"from_charge": "0", "to_charge": "−1", "above_valence_edge_in_hse06_ev": 5.2, "below_conduction_edge_in_hse06_ev": -0.12, "notes_on_hse06": ["Here it lies within the conduction band."]}, {"from_charge": "−1", "to_charge": "0", "above_valence_edge_in_hse06_ev": 0.66, "below_conduction_edge_in_hse06_ev": 4.43}], "u_by_charge_in_hse06_ev": {"0": 1.81}, "states_in_hse06": [{"charge": "+1", "unpaired_electrons": 0, "lowest_of_the_charges_tried_at_fermi_levels": "below 1.97 eV", "formation_energy_in_r2scan_ev": 0.38, "correction_included_in_hse06_ev": 0.49, "bonds_of_the_added_Nb": "O at 1.82, O at 1.86, N at 1.93, N at 1.94 Å", "unpaired_electrons_tried_in_either_method": [0], "starts": {"HSE06": 1, "r²SCAN": 7}, "largest_force_ev_per_angstrom": 0.044, "relaxed_positions_of_atoms_that_moved_over_0.15_angstrom": {"N2": [9.79, 11.35, 1.14], "N4": [5.62, 7.05, 1.29], "N15": [5.28, 10.05, 1.85], "N20": [9.87, 6.48, 9.9], "O26": [7.48, 8.1, 3.37], "O39": [1.04, 0.16, 1.31], "O46": [3.87, 8.17, 3.02], "O60": [7.86, 9.72, 1.09], "O63": [8.99, 7.41, 0.94], "O66": [7.52, 5.52, 11.33], "Si76": [6.13, 6.34, 11.01], "Si79": [8.28, 11.13, 1.84], "Si109": [11.13, 0.88, 1.73], "Nb110": [6.6, 8.63, 1.83]}}, {"charge": "0", "unpaired_electrons": 1, "carriers": "on or beside the defect", "lowest_of_the_charges_tried_at_fermi_levels": "above 1.97 eV and below 3.77 eV", "formation_energy_in_r2scan_ev": 1.8, "bonds_of_the_added_Nb": "O at 1.86, O at 1.92, N at 1.98, N at 2.02 Å", "atoms_with_most_spin": [{"atom": "Nb110", "spin": 0.77}], "unpaired_electrons_tried_in_either_method": [1], "starts": {"HSE06": 1, "r²SCAN": 11}, "largest_force_ev_per_angstrom": 0.021, "relaxed_positions_of_atoms_that_moved_over_0.15_angstrom": {"N2": [9.79, 11.41, 1.14], "N4": [5.61, 7.02, 1.35], "N15": [5.21, 10.09, 1.66], "N18": [9.17, 6.49, 5.02], "O26": [7.66, 8.05, 3.4], "O39": [1.04, 0.2, 1.29], "O42": [2.32, 0.11, 10.15], "O45": [11.09, 2.38, 1.0], "O46": [3.88, 8.22, 3.0], "O52": [1.55, 0.68, 7.73], "O60": [7.9, 9.73, 1.15], "O66": [7.53, 5.55, 11.36], "O68": [10.89, 1.02, 3.31], "Si76": [6.14, 6.38, 11.05], "Si79": [8.27, 11.13, 1.85], "Si84": [7.85, 6.57, 3.94], "Si94": [8.77, 5.72, 6.45], "Si109": [11.13, 0.91, 1.71], "Nb110": [6.6, 8.64, 1.91]}}, {"charge": "−1", "unpaired_electrons": 0, "carriers": "on or beside the defect", "lowest_of_the_charges_tried_at_fermi_levels": "above 3.77 eV", "formation_energy_in_r2scan_ev": 4.82, "correction_included_in_hse06_ev": 0.16, "bonds_of_the_added_Nb": "O at 1.82, O at 1.89, N at 2.00, N at 2.04, Si at 2.64 Å", "other_minima": [{"uncorrected_energy_over_this_in_hse06_ev": 0.22, "unpaired_electrons": 0}, {"uncorrected_energy_over_this_in_hse06_ev": 0.24, "unpaired_electrons": 2}], "unpaired_electrons_tried_in_either_method": [0, 2], "starts": {"HSE06": 3, "r²SCAN": 21}, "largest_force_ev_per_angstrom": 0.046, "relaxed_positions_of_atoms_that_moved_over_0.15_angstrom": {"N1": [10.31, 8.57, 7.82], "N10": [0.28, 5.47, 5.26], "N11": [6.02, 7.74, 9.51], "N13": [8.06, 6.93, 7.63], "N15": [5.34, 10.05, 1.7], "N16": [6.19, 11.45, 5.95], "N19": [0.98, 6.95, 7.67], "N20": [9.82, 6.91, 9.98], "O21": [3.96, 5.66, 5.67], "O24": [4.83, 5.54, 10.51], "O25": [0.85, 4.29, 7.69], "O26": [7.59, 8.05, 3.23], "O30": [5.83, 6.0, 7.35], "O33": [7.6, 2.14, 4.77], "O36": [5.76, 3.9, 5.12], "O37": [8.13, 4.34, 6.25], "O38": [3.36, 10.96, 3.14], "O41": [10.44, 3.93, 3.58], "O44": [11.12, 6.84, 3.14], "O49": [10.12, 5.79, 7.38], "O53": [6.08, 8.72, 6.99], "O56": [10.35, 5.05, 1.33], "O57": [8.1, 11.35, 3.64], "O58": [0.67, 2.75, 4.97], "O59": [8.21, 10.17, 7.26], "O60": [7.76, 8.55, 0.03], "O61": [1.21, 0.21, 5.25], "O62": [3.94, 4.14, 7.83], "O63": [9.34, 7.37, 1.35], "O66": [7.47, 6.1, 11.13], "O67": [6.01, 11.19, 8.33], "O70": [1.97, 1.51, 3.08], "Si71": [0.84, 1.34, 4.19], "Si74": [7.04, 3.22, 5.82], "Si76": [5.97, 6.71, 10.77], "Si77": [10.73, 6.62, 1.57], "Si78": [0.48, 4.16, 4.18], "Si81": [10.82, 6.73, 4.69], "Si83": [0.31, 5.57, 6.94], "Si87": [9.54, 7.18, 8.44], "Si93": [3.74, 9.64, 2.24], "Si94": [8.64, 5.85, 6.49], "Si99": [6.61, 10.22, 7.12], "Si100": [4.29, 5.61, 7.26], "Si101": [7.01, 0.67, 4.35], "Si102": [8.65, 7.22, 11.06], "Si103": [6.43, 7.41, 7.98], "Si107": [9.38, 4.32, 2.42], "Nb110": [6.86, 8.71, 1.61]}}], "notes_on_the_results": {"warnings": ["HSE06 often shares a hole between two O in silica, as at five of our six sites of Al there, where spin resonance finds it on one."]}}